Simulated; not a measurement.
{"defect": "a vacancy of N", "place": "1.5 Å into the amorphous Si₃N₄ from interface 1, the metal face, (0001), of Al₀.₂₅Ga₀.₇₅N under Si₃N₄", "stack": "Si₃N₄ on the polar faces of Al₀.₂₅Ga₀.₇₅N", "series": ["the N vacancy in a stack of Si₃N₄ on the polar faces of Al₀.₂₅Ga₀.₇₅N, by its depth at interface 1, the metal face, (0001), of Al₀.₂₅Ga₀.₇₅N under Si₃N₄"], "model": "The clean cell has 292 atoms and is 11.5 × 11.5 Å in the plane. It repeats 12 Å of Al₀.₂₅Ga₀.₇₅N and 11 Å of amorphous Si₃N₄, with no vacuum. In the plane the Al₀.₂₅Ga₀.₇₅N has r²SCAN's lattice constant of GaN (a = 3.184 Å). About a quarter of each plane's cations are Al, at random, but its band edges are an ordered alloy's. The film is one small network of about 3.0 g/cm³, which stands in for the glass. 10% of its atoms are H, which its band edges and permittivity leave out. Interface 1 has ten Ga–N and three Al–N bonds to the film. Interface 2 has seven N–Si bonds to the film, with three threefold N atoms left unbonded to it. Both faces' bonding was chosen by counting electrons, to fill every bond and to offset the crystal's polarisation. In r²SCAN the highest filled level, which lies mostly on N in the film, is 0.5 eV over the channel's valence edge. The cell has one twofold N atom, five fourfold N atoms and one fivefold Si atom. The cell has the bonds of a model of Si₃N₄ on the polar faces of GaN. That is one of 48 networks that were annealed by switching bonds under a model of springs, with 21 H atoms on chosen sorts of site. The learned potential PET-MAD relaxed the lowest, and r²SCAN chose among eight for a low energy, a clean gap, a small field in the channel and a usual density. The cell was aged until 47 anneals and pushes with PET-MAD proposed nothing that r²SCAN put 0.01 eV lower. r²SCAN then relaxed its atoms and its period. A real interface has many local structures, and this is only one.", "method": "Plane-wave PAW DFT in our DFT code, with waves that fade out about a cutoff of 510 eV and end at 561, the one k-point (¼, ¼, ¼) and 0.01 eV of Gaussian smearing. The meta-GGA r²SCAN and the screened hybrid HSE06 each relaxed all the atoms, at a fixed lattice. The learned potential PET-MAD, which knows no charge, relaxed 72 starts near this site and proposed 18 forms. Rough neutral single points, and then the relaxed states' orbitals, suggested which charges could be stable with the Fermi level between about 0.0 and 5.1 eV on HSE06's scale below. No charge past ±4 was tried, nor past ±2 in a cell that differs from the clean one only by an O atom or an added H. r²SCAN relaxed the likeliest forms, and some that were built by rule, with the charge +3, +2, +1, 0, −1 or −2. In each charge that it held, it also relaxed any new form among the lowest two that another learned potential found from those forms and 32 or more distortions. That search had two rounds, whose starts and forms are counted together, repeats included. The second had more and other distortions, and handed up to twice as many forms to r²SCAN. HSE06 relaxed the lowest of them and further starts, with the charge +1, 0 or −1. Each charge's lowest state was then solved again, in every functional, with a free spin and a search for lower electronic states. A charge counts only if it stays at the defect. Its periodic images are removed by this study's own solution of Komsa and Pasquarello's model, with a Gaussian charge and a fitted dipole between layers of calculated permittivity, lined up at the far atoms. As a check, HSE06 relaxed each state again in a cell of twice the area, without that search. A layer's band edges are calculated apart, in the same functional on a k-mesh, and lined up by the potential at its inner atoms. They are the bulk material's, and lack a thin layer's confinement, though a monolayer's are those of the lone sheet. A crystal's have r²SCAN's shift from spin–orbit coupling, which nothing else has, and a glass's lie in the tails of its bands. No energy has vibrations or temperature.", "known_errors": "Against 10 measured levels of dangling bonds at Si and SiC under SiO₂, HSE06 was 0.58 eV off on average (28% of the gap). That failed our check, as it did no better between like cases than predicting no change. On Si its +1/0 levels were on average 0.31 eV too low (28%), and its 0/−1 levels 0.13 eV too high (12%). On SiC those of a C adatom over a second-layer C, which may not be the measured centre, were 2.01 eV too high (62%). On the hollow site, which was tried afterwards, its +1/0 level was 0.43 eV too low (13%), and its 0/−1 level 0.92 eV too high (28%). Against 46 measured levels of main-group defects in bulk crystals, placed in the middle of such stacks' channels, HSE06 gave a value for 43, and was 0.13 eV off on average (7% of the gap). That missed our marks, but beat predicting no change between like cases. Against 24 measured levels of transition metals placed likewise, HSE06 was 0.18 eV off on average (13% of the gap). That passed our check. Against 9 measured levels in insulators, which are less surely assigned, HSE06 gave a value for 7, and was 0.54 eV off on average (8% of the insulator's calculated gap), mostly too low. That missed our marks, but beat predicting no change between like cases. Against 36 measured valence offsets at insulators, HSE06 was 0.73 eV off on average (36% of their size), mostly too low. That missed our marks, but beat predicting no change between like cases. HSE06's isotropic hyperfine couplings were a median of 22% from 9 measured ones. That missed our marks, but beat predicting no change between like cases. This stack's HSE06 barrier for holes from Al₀.₂₅Ga₀.₇₅N into amorphous Si₃N₄, at its (0001) face, is 0.83 eV (19% of the latter layer's calculated gap) under one laboratory's measurement. This stack's HSE06 barrier for electrons from Al₀.₂₅Ga₀.₇₅N into amorphous Si₃N₄, at its (0001) face, is 0.70 eV (94%) over one laboratory's measurement. At the nitride's K centre (a dangling bond on Si with three N behind it), HSE06 had the neutral's spin on that Si, as measured, at 6 of 6 sites, and the measured negative U at 2 of 6 sites (with no value at 1). The mean of its two levels was 1.22 eV too low (27% of the gap). This is no independent check. A 4×4 k-mesh moved r²SCAN's formation energies of seven defects by up to 0.03 eV (about 1%) in a stack on Si that is 12 Å wide, and a Si vacancy's by 0.18 eV (about 5%) in one of 11 Å. The search for forms had one round unless the method says two, and it can miss a lower one, above all in a glass. After one round, a harder search put some charge over 0.1 eV lower in r²SCAN in 18 of 70 random defects, by 0.55 eV on average (19% of those formation energies) and up to 1.3. After two, a third round did so in 8 of 50 others, by 0.47 eV on average (23% of those formation energies) and up to 1.0. A state with fewer than two unpaired electrons had our DFT code's light search for lower electronic states, and its standard one lowered none of 180 such states. In 139 defects, VASP's r²SCAN levels on the same structures differed by 0.02 eV on average (0.8% of the first layer's HSE06 gap).", "notes": ["In HSE06's charge +1, 0 and −1 one of the stack's own H atoms has left its bond (N155–H156), which makes another defect. Its energy and levels include that reaction.", "A cell of twice the area moves HSE06's energy of charge +1 by +0.31 eV, 0 by +0.26 eV and −1 by +0.26 eV, so the values aren't converged to better than that.", "In HSE06 the valence band of amorphous Si₃N₄ reaches into the gap of Al₀.₂₅Ga₀.₇₅N, to 0.67 eV, so a level or a Fermi level under that lies in that band."], "conventions": "Edges, levels and orbitals count from each functional's own valence edge of Al₀.₂₅Ga₀.₇₅N, where that layer comes nearest to the defect. A formation energy has the Fermi level there, and exchanges atoms with N₂ molecules. Atoms keep their numbers in the clean stack. The near atoms' places count from the defect's centre, with z across the layers. Each is at its periodic image nearest that, so a bond may cross the cell's edge. An IAO charge is an atom's charge in our DFT code's intrinsic atomic orbitals. A distortion includes any shift of whole layers against each other, which so small a cell can exaggerate.", "the_site_in_the_clean_stack_in_HSE06": {"atoms": [{"atom": "N240", "bonds_angstrom": ["Si 1.652", "Si 1.763", "Ga 2.068"], "bond_angles_degrees": [111.1, 121.4, 123.5], "iao_charge": -1.04}], "distances_between_its_neighbours_angstrom": [2.82, 3.28, 3.35]}, "band_edges_eV": {"HSE06": {"Al₀.₂₅Ga₀.₇₅N": {"valence": 0.0, "conduction": 3.72}, "amorphous Si₃N₄": {"valence": 0.67, "conduction": 5.12}}, "HISS": {"Al₀.₂₅Ga₀.₇₅N": {"valence": 0.0, "conduction": 4.6}, "amorphous Si₃N₄": {"valence": 0.61, "conduction": 5.88}}, "TASK": {"Al₀.₂₅Ga₀.₇₅N": {"valence": 0.0, "conduction": 3.68}, "amorphous Si₃N₄": {"valence": 0.75, "conduction": 5.27}}, "r²SCAN": {"Al₀.₂₅Ga₀.₇₅N": {"valence": 0.0, "conduction": 2.9}, "amorphous Si₃N₄": {"valence": 0.74, "conduction": 4.29}}, "G₀W₀ from HSE06, in the bulk crystal, on HSE06's scale, with no like correction to the defect's levels": {"known_error": "G₀W₀'s edges aren't shown to be better than the hybrids'. It has no vertex terms or vibrations, its gap of Si is 1.41 eV, or 26% over the 1.12 measured at room temperature, and a start from r²SCAN made seven crystals' gaps 6 to 15% narrower.", "Al₀.₂₅Ga₀.₇₅N": {"valence": -0.83, "conduction": 3.66}}}, "lowest held charges as the Fermi level rises through the gap of Al₀.₂₅Ga₀.₇₅N": {"HSE06": ["+1", "−1"], "HISS": ["+1", "−1"], "TASK": ["+1", "−1"], "r²SCAN": ["+1", "−1"]}, "charge_transition_levels": [{"charges": "+1/0", "eV": {"HSE06": 2.75, "HISS": 3.28, "TASK": 2.27, "r²SCAN": 2.07}, "against Al₀.₂₅Ga₀.₇₅N": {"in the gap": ["HSE06", "HISS", "TASK", "r²SCAN"]}, "in_HSE06": {"both_charges_can_be_the_lowest": false, "mass_weighted_distortion_angstrom_root_u": 4.4, "from the edges of Al₀.₂₅Ga₀.₇₅N, eV": {"over_valence": 2.75, "under_conduction": 0.97}, "from the edges of amorphous Si₃N₄, eV": {"over_valence": 2.08, "under_conduction": 2.37}, "at the fixed atoms of charge +1": {"vertical_level_eV": 3.96, "relaxation_energy_eV": 1.21}, "at the fixed atoms of charge 0": {"vertical_level_eV": 1.64, "relaxation_energy_eV": 1.11}, "eV in a cell of twice the area": 2.7}}, {"charges": "+1/−1", "eV": {"HSE06": 2.48, "HISS": 3.0, "TASK": 2.02, "r²SCAN": 1.84}, "against Al₀.₂₅Ga₀.₇₅N": {"in the gap": ["HSE06", "HISS", "TASK", "r²SCAN"]}, "in_HSE06": {"both_charges_can_be_the_lowest": true, "mass_weighted_distortion_angstrom_root_u": 7.9, "note": "The two charges differ in their bonds, so the distortion and any relaxation energy include that rebonding, which may have a barrier.", "from the edges of Al₀.₂₅Ga₀.₇₅N, eV": {"over_valence": 2.48, "under_conduction": 1.24}, "from the edges of amorphous Si₃N₄, eV": {"over_valence": 1.8, "under_conduction": 2.64}, "eV in a cell of twice the area": 2.45}}, {"charges": "0/−1", "eV": {"HSE06": 2.2, "HISS": 2.72, "TASK": 1.76, "r²SCAN": 1.61}, "against Al₀.₂₅Ga₀.₇₅N": {"in the gap": ["HSE06", "HISS", "TASK", "r²SCAN"]}, "in_HSE06": {"both_charges_can_be_the_lowest": false, "mass_weighted_distortion_angstrom_root_u": 5.2, "note": "The two charges differ in their bonds, so the distortion and any relaxation energy include that rebonding, which may have a barrier.", "from the edges of Al₀.₂₅Ga₀.₇₅N, eV": {"over_valence": 2.2, "under_conduction": 1.52}, "from the edges of amorphous Si₃N₄, eV": {"over_valence": 1.53, "under_conduction": 2.91}, "at the fixed atoms of charge 0": {"vertical_level_eV": 3.88, "relaxation_energy_eV": 1.68}, "at the fixed atoms of charge −1": {"vertical_level_eV": 0.96, "relaxation_energy_eV": 1.24}, "eV in a cell of twice the area": 2.2}}], "U = E(q+1) + E(q−1) − 2E(q), in eV, by q": {"0": {"HSE06": -0.55, "HISS": -0.56, "TASK": -0.5, "r²SCAN": -0.46}}, "charge_states": [{"charge": "+1", "formation_energy_eV": {"HSE06": -0.33, "HISS": -0.52, "r²SCAN": 0.43}, "in_HSE06": {"net_spin_moment_mu_B": 0, "atoms": [{"atom": "Si229", "bonds_angstrom": {"N291": 1.735, "N285": 1.767, "N242": 1.842, "Si218": 2.469}, "bond_angles_degrees": [85.7, 86.6, 95.1, 97.3, 127.9, 144.8], "iao_charge": 0.96, "iao_charge_in_the_clean_stack": 1.46}, {"atom": "Si218", "bonds_angstrom": {"N276": 1.741, "N153": 1.756, "N269": 1.757, "Si229": 2.469}, "bond_angles_degrees": [90.3, 104.3, 111.4, 113.7, 116.3, 118.7], "iao_charge": 1.23, "iao_charge_in_the_clean_stack": 1.47}, {"atom": "Ga142", "bonds_angstrom": {"N121": 1.881, "N135": 1.887, "N126": 1.893}, "bond_angles_degrees": [115.0, 120.0, 121.2], "iao_charge": 0.92, "iao_charge_in_the_clean_stack": 0.89}, {"atom": "N153", "bonds_angstrom": {"Si218": 1.756, "Si200": 1.808, "Al144": 1.952}, "bond_angles_degrees": [115.1, 116.9, 121.0], "iao_charge": -1.08, "iao_charge_in_the_clean_stack": -0.93}, {"atom": "H154", "bonds_angstrom": {"N272": 1.021}, "iao_charge": 0.32, "iao_charge_in_the_clean_stack": 0.32}, {"atom": "N155", "bonds_angstrom": {"Si215": 1.716, "Si231": 1.786, "Ga150": 1.988}, "bond_angles_degrees": [87.3, 126.8, 129.7], "iao_charge": -1.03, "iao_charge_in_the_clean_stack": -0.91}, {"atom": "H156", "bonds_angstrom": {"N242": 1.016}, "iao_charge": 0.34, "iao_charge_in_the_clean_stack": 0.32}], "distances_across_the_defect_angstrom": {"Si229–Si218": 2.47, "Si229–Ga142": 3.97, "Si218–Ga142": 4.07}, "new_bonds_angstrom": {"H154–N272": 1.02, "H156–N242": 1.02, "Si218–Si229": 2.47}, "broken_bonds_angstrom": {"N153–H154": 2.32, "N155–H156": 2.45}, "largest_move_of_a_host_atom_angstrom": {"within 5 Å": 1.4, "beyond": 0.19}, "localised_orbitals": [{"eV": 3.8, "spin": "both", "filling": 0.0, "share_on_the_near_atoms": 0.67, "largest_shares": {"Ga142": 0.27, "Si229": 0.12, "N126": 0.06, "N135": 0.06}}, {"eV": 4.82, "spin": "both", "filling": 0.0, "share_on_the_near_atoms": 0.39, "largest_shares": {"Si229": 0.17, "Si194": 0.12, "Si218": 0.04, "N291": 0.04}}], "included_correction_for_periodic_images_eV": 0.1, "near_atoms_angstrom": {"Si229": [-0.35, 0.51, 1.39], "Si218": [0.93, -1.47, 0.65], "N276": [-0.23, -2.44, -0.22], "N153": [2.4, -1.15, -0.26], "Ga142": [-0.78, 0.38, -2.55], "N291": [-0.34, 2.24, 1.52], "N242": [-2.16, 0.63, 1.68], "N126": [0.56, -0.95, -2.75], "H160": [1.47, 2.64, -0.56], "N285": [-0.2, 0.15, 3.11], "H156": [-2.94, 0.29, 1.12], "Al144": [2.32, -0.56, -2.12], "N269": [1.29, -1.88, 2.32], "Al141": [0.08, -2.67, -2.09], "Si211": [-1.81, -2.92, 0.33], "H154": [3.3, 0.99, -0.25], "N121": [-0.36, 2.19, -2.85], "N135": [-2.61, -0.06, -2.7], "N272": [4.03, 1.69, -0.33], "Si200": [3.84, -2.13, 0.22], "Ga150": [-3.98, 1.25, -2.0], "N155": [-4.52, 1.67, -0.14], "Si231": [-4.54, 3.29, 0.63], "Si215": [5.48, 1.35, 0.68]}}, "change of HSE06's formation energy in a cell of twice the area, eV": 0.31, "higher_forms_without_the_electronic_search": {"r²SCAN": [{"eV_higher": 0.26, "net_spin_moment_mu_B": 0, "new_bonds_angstrom": {"H154–N272": 1.03, "Si218–Si229": 2.47}, "broken_bonds_angstrom": {"N153–H154": 2.28}}, {"eV_higher": 0.4, "net_spin_moment_mu_B": 0, "new_bonds_angstrom": {"Si218–Si229": 2.44}}, {"eV_higher": 0.86, "net_spin_moment_mu_B": 0, "new_bonds_angstrom": {"Ga142–Si229": 2.55, "H154–N272": 1.02, "H156–N242": 1.02, "H159–Si229": 1.66}, "broken_bonds_angstrom": {"Al136–H159": 1.95, "N153–H154": 2.32, "N155–H156": 2.43, "Si229–N285": 3.2}}, {"eV_higher": 1.51, "net_spin_moment_mu_B": 0, "new_bonds_angstrom": {"Si218–N290": 1.99, "Si234–N269": 1.97}, "broken_bonds_angstrom": {"Si205–N269": 2.72}}]}}, {"charge": "0", "formation_energy_eV": {"HSE06": 2.42, "HISS": 2.76, "r²SCAN": 2.5}, "in_HSE06": {"net_spin_moment_mu_B": 1, "atoms": [{"atom": "Si229", "bonds_angstrom": {"N291": 1.752, "N285": 1.841, "N242": 1.849, "Si218": 2.441}, "bond_angles_degrees": [83.9, 85.4, 91.4, 92.6, 129.0, 145.6], "iao_charge": 0.92, "iao_charge_in_the_clean_stack": 1.46}, {"atom": "Si218", "bonds_angstrom": {"N276": 1.746, "N153": 1.762, "N269": 1.768, "Si229": 2.441}, "bond_angles_degrees": [94.9, 103.1, 110.9, 113.6, 115.2, 117.6], "iao_charge": 1.21, "iao_charge_in_the_clean_stack": 1.47}, {"atom": "Ga142", "bonds_angstrom": {"N121": 1.973, "N135": 1.978, "N126": 2.001}, "bond_angles_degrees": [106.0, 110.0, 110.3], "iao_charge": 0.59, "iao_charge_in_the_clean_stack": 0.89}, {"atom": "N153", "bonds_angstrom": {"Si218": 1.762, "Si200": 1.799, "Al144": 1.959}, "bond_angles_degrees": [115.6, 117.4, 120.0], "iao_charge": -1.08, "iao_charge_in_the_clean_stack": -0.93}, {"atom": "H154", "bonds_angstrom": {"N272": 1.022}, "iao_charge": 0.32, "iao_charge_in_the_clean_stack": 0.32}, {"atom": "N155", "bonds_angstrom": {"Si215": 1.713, "Si231": 1.783, "Ga150": 1.999}, "bond_angles_degrees": [87.3, 126.9, 130.0], "iao_charge": -1.04, "iao_charge_in_the_clean_stack": -0.91}, {"atom": "H156", "bonds_angstrom": {"N242": 1.016}, "iao_charge": 0.34, "iao_charge_in_the_clean_stack": 0.32}], "distances_across_the_defect_angstrom": {"Si229–Si218": 2.44, "Si229–Ga142": 3.32, "Si218–Ga142": 3.71}, "new_bonds_angstrom": {"H154–N272": 1.02, "H156–N242": 1.02, "Si218–Si229": 2.44}, "broken_bonds_angstrom": {"N153–H154": 2.31, "N155–H156": 2.38}, "largest_move_of_a_host_atom_angstrom": {"within 5 Å": 1.39, "beyond": 0.19}, "hirshfeld_spins": {"Ga142": 0.38, "Si229": 0.14, "Si218": 0.07, "N121": 0.06}, "hyperfine_couplings_MHz": [{"atom": "Ga142", "isotope": "Ga-69", "isotropic": 1790.3, "principal_values": [1703.1, 1703.6, 1964.3]}, {"atom": "Si218", "isotope": "Si-29", "isotropic": -86.4, "principal_values": [-103.7, -77.9, -77.5]}, {"atom": "Si229", "isotope": "Si-29", "isotropic": 52.2, "principal_values": [35.7, 58.4, 62.6]}, {"atom": "N135", "isotope": "N-14", "isotropic": 21.4, "principal_values": [18.7, 18.8, 26.7]}], "localised_orbitals": [{"eV": 1.95, "spin": "up", "filling": 1.0, "share_on_the_near_atoms": 0.79, "largest_shares": {"Ga142": 0.36, "Si229": 0.13, "Si218": 0.07, "N121": 0.06}}, {"eV": 3.68, "spin": "down", "filling": 0.0, "share_on_the_near_atoms": 0.76, "largest_shares": {"Ga142": 0.33, "Si229": 0.14, "Si218": 0.07, "N121": 0.05}}, {"eV": 5.05, "spin": "up", "filling": 0.0, "share_on_the_near_atoms": 0.46, "largest_shares": {"Si229": 0.19, "Si194": 0.1, "Si218": 0.05, "N291": 0.04}}], "included_correction_for_periodic_images_eV": -0.01, "near_atoms_angstrom": {"Si229": [-0.38, 0.51, 1.23], "Si218": [0.92, -1.47, 0.65], "Ga142": [-0.77, 0.41, -2.06], "N276": [-0.23, -2.47, -0.21], "N153": [2.4, -1.16, -0.25], "N291": [-0.34, 2.24, 1.49], "N242": [-2.18, 0.64, 1.64], "N126": [0.55, -0.93, -2.73], "N285": [-0.2, 0.16, 3.03], "H160": [1.54, 2.69, -0.55], "Al144": [2.3, -0.56, -2.12], "H156": [-2.98, 0.33, 1.09], "N269": [1.29, -1.91, 2.33], "Al141": [0.08, -2.65, -2.09], "H154": [3.3, 0.97, -0.26], "Si211": [-1.8, -2.93, 0.32], "N121": [-0.37, 2.19, -2.83], "N135": [-2.59, -0.05, -2.68], "N272": [4.03, 1.68, -0.33], "Si200": [3.83, -2.14, 0.23], "Ga150": [-3.96, 1.23, -2.0], "N155": [-4.52, 1.67, -0.13], "Si231": [-4.55, 3.28, 0.63], "Si215": [5.48, 1.35, 0.67]}}, "change of HSE06's formation energy in a cell of twice the area, eV": 0.26, "higher_forms_without_the_electronic_search": {"r²SCAN": [{"eV_higher": 0.29, "net_spin_moment_mu_B": 1, "new_bonds_angstrom": {"H154–N272": 1.03, "Si218–Si229": 2.45}, "broken_bonds_angstrom": {"N153–H154": 2.26}}, {"eV_higher": 0.38, "net_spin_moment_mu_B": 1, "new_bonds_angstrom": {"Si218–Si229": 2.42}}, {"eV_higher": 1.81, "net_spin_moment_mu_B": 1, "new_bonds_angstrom": {"Ga142–Si229": 2.59, "Si218–N290": 2.03, "Si234–N269": 1.94}, "broken_bonds_angstrom": {"Si205–N269": 3.07, "Si229–N285": 2.7}}]}}, {"charge": "−1", "formation_energy_eV": {"HSE06": 4.63, "HISS": 5.48, "r²SCAN": 4.11}, "in_HSE06": {"net_spin_moment_mu_B": 0, "atoms": [{"atom": "Si229", "bonds_angstrom": {"N291": 1.782, "N242": 1.866, "Si218": 2.444, "Ga142": 2.524}, "bond_angles_degrees": [81.8, 93.8, 114.0, 116.9, 122.7, 129.3], "iao_charge": 0.65, "iao_charge_in_the_clean_stack": 1.46}, {"atom": "Si218", "bonds_angstrom": {"N269": 1.769, "N276": 1.789, "N153": 1.798, "Si229": 2.444}, "bond_angles_degrees": [95.8, 109.1, 109.8, 111.2, 114.1, 116.2], "iao_charge": 1.14, "iao_charge_in_the_clean_stack": 1.47}, {"atom": "Ga142", "bonds_angstrom": {"N121": 1.992, "N135": 1.995, "N126": 2.052, "Si229": 2.524}, "bond_angles_degrees": [104.2, 106.0, 106.4, 110.1, 111.1, 118.3], "iao_charge": 0.55, "iao_charge_in_the_clean_stack": 0.89}, {"atom": "N153", "bonds_angstrom": {"Si200": 1.795, "Si218": 1.798, "Al144": 1.953}, "bond_angles_degrees": [117.1, 117.7, 119.1], "iao_charge": -1.08, "iao_charge_in_the_clean_stack": -0.93}, {"atom": "H154", "bonds_angstrom": {"N272": 1.023}, "iao_charge": 0.32, "iao_charge_in_the_clean_stack": 0.32}, {"atom": "N155", "bonds_angstrom": {"Si215": 1.712, "Si231": 1.78, "Ga150": 1.985}, "bond_angles_degrees": [87.5, 127.5, 130.9], "iao_charge": -1.04, "iao_charge_in_the_clean_stack": -0.91}, {"atom": "H156", "bonds_angstrom": {"N242": 1.017}, "iao_charge": 0.32, "iao_charge_in_the_clean_stack": 0.32}, {"atom": "N285", "bonds_angstrom": {"Si205": 1.6, "Si197": 1.622}, "bond_angles_degrees": [127.6], "iao_charge": -1.19, "iao_charge_in_the_clean_stack": -1.15}], "distances_across_the_defect_angstrom": {"Si229–Si218": 2.44, "Si229–Ga142": 2.52, "Si218–Ga142": 3.63}, "new_bonds_angstrom": {"Ga142–Si229": 2.52, "H154–N272": 1.02, "H156–N242": 1.02, "Si218–Si229": 2.44}, "broken_bonds_angstrom": {"N153–H154": 2.26, "N155–H156": 2.64, "Si229–N285": 2.91}, "largest_move_of_a_host_atom_angstrom": {"within 5 Å": 1.47, "beyond": 0.24}, "localised_orbitals": [{"eV": 1.29, "spin": "both", "filling": 1.0, "share_on_the_near_atoms": 0.8, "largest_shares": {"Si229": 0.24, "Ga142": 0.13, "Si218": 0.13, "N291": 0.06}}], "included_correction_for_periodic_images_eV": 0.09, "near_atoms_angstrom": {"Si229": [-0.55, 0.66, 0.56], "Si218": [0.87, -1.33, 0.72], "Ga142": [-0.81, 0.47, -1.94], "N276": [-0.24, -2.41, -0.18], "N153": [2.39, -1.12, -0.23], "N291": [-0.4, 2.22, 1.4], "N242": [-2.1, 0.56, 1.58], "N126": [0.52, -0.89, -2.7], "H160": [1.48, 2.65, -0.56], "Al144": [2.28, -0.55, -2.09], "H156": [-2.95, 0.12, 1.23], "N269": [1.25, -1.81, 2.38], "Al141": [0.07, -2.61, -2.05], "H154": [3.29, 0.95, -0.24], "Si211": [-1.8, -2.92, 0.33], "N285": [-0.02, 0.46, 3.42], "N121": [-0.39, 2.2, -2.84], "N135": [-2.6, -0.03, -2.67], "Si197": [-1.63, 0.3, 3.36], "Si205": [1.06, -0.66, 3.8], "N272": [4.01, 1.67, -0.32], "Si200": [3.8, -2.12, 0.24], "Ga150": [-3.98, 1.25, -2.0], "N155": [-4.56, 1.69, -0.15], "Si215": [5.46, 1.35, 0.68], "Si231": [-4.58, 3.29, 0.62]}}, "change of HSE06's formation energy in a cell of twice the area, eV": 0.26, "higher_forms_without_the_electronic_search": {"r²SCAN": [{"eV_higher": 0.53, "net_spin_moment_mu_B": 0, "new_bonds_angstrom": {"Ga142–Si229": 2.53, "Si218–Si229": 2.44}, "broken_bonds_angstrom": {"Si229–N285": 2.86}}, {"eV_higher": 0.6, "net_spin_moment_mu_B": 0, "new_bonds_angstrom": {"Ga142–Si229": 2.53, "H154–N272": 1.03, "Si218–Si229": 2.45}, "broken_bonds_angstrom": {"N153–H154": 2.23, "Si229–N285": 2.86}}]}}], "to_add_to_HSE06's_formation_energies_eV": {"with N from amorphous Si₃N₄ that is in equilibrium with the element Si": -1.57}, "charges_tried_and_not_held": {"r²SCAN": {"+3": "a hole lay in the stack's own filled states, wholly or in part", "+2": "the charge or a change of bonds went elsewhere in the stack", "−2": "the charge or a change of bonds went elsewhere in the stack"}}, "agreement_of_the_functionals": {"formation_energies_of_one_sign": "2 of 3"}, "run_times": ["r²SCAN relaxation in our DFT code, 26 runs (291 to 292 atoms): 58 to 1,755 s each on 16 vCPUs (AMD EPYC, AMD EPYC 9755, Intel Xeon).", "search of the defect's forms with the learned potential PET-MAD, 2 runs (291 atoms): 321 to 524 s each on 16 vCPUs (AMD EPYC, Intel Xeon).", "r²SCAN single point with a search for lower states in our DFT code, 4 runs (291 to 292 atoms): 122 to 234 s each on 16 vCPUs (AMD EPYC).", "r²SCAN rough single points on the proposed forms in our DFT code, 6 runs (291 atoms): 38 to 216 s each on 16 vCPUs (AMD EPYC, AMD EPYC 9755, Intel Xeon, Intel Xeon Platinum 8488C).", "relaxations with a learned potential, and not DFT, 6 runs (291 atoms): 8 to 18 s each on one shared H100.", "r²SCAN relaxation in our DFT code, 2 runs (291 atoms): 19 to 21 s each on one H100.", "HSE06 relaxation in our DFT code, 3 runs (291 to 292 atoms): 342 to 896 s each on 16 vCPUs (AMD EPYC, Intel Xeon).", "HSE06 single point with a search for lower states in our DFT code (292 atoms): 37 s on one H200.", "HSE06 relaxation in our DFT code (291 atoms): 414 s on 32 vCPUs (AMD EPYC).", "HSE06 single point with a search for lower states in our DFT code, 7 runs (291 atoms): 765 to 1,463 s each on 32 vCPUs (AMD EPYC, Intel Xeon).", "HISS single point with a search for lower states in our DFT code, 3 runs (291 atoms): 571 to 1,387 s each on 32 vCPUs (AMD EPYC, Intel Xeon).", "HISS single point with a search for lower states in our DFT code (292 atoms): 59 s on one H200.", "TASK single point with a search for lower states in our DFT code, 4 runs (291 to 292 atoms): 134 to 420 s each on 16 vCPUs (AMD EPYC, AMD EPYC 9755, Intel Xeon 6975P-C).", "HSE06 relaxation in our DFT code (584 atoms): 32 s on one H200.", "HSE06 relaxation in our DFT code, 3 runs (583 atoms): 42 to 96 s each on one H100."]}